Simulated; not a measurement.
{"formula": "Rb4Mg3SnCl12", "space_group": "Im-3m", "property": "relaxed structure and formation energy", "method": {"name": "r²SCAN+rVV10", "program": "dft"}, "notes": ["A learned potential took the relaxation's first steps, and DFT finished it. No distortion of lower symmetry was looked for, except any that an order of spins or orbitals brings, so the crystal may be unstable against one.", "The values with spin–orbit coupling rest on a further run, with no atom moved. All the others leave it out.", "The hull is built from a list of measured and predicted phases of these elements, in the same method. Most of those were relaxed by a learned potential and then loosely by DFT, which in a few left the potential's cell as it was.", "A label such as Cl1 counts that element's sites, in the structure's order.", "The formation energy is relative to bcc Rb, hcp Mg, grey Sn and Cl₂ molecules.", "Our list of phases has no other structure of this formula, so none was compared.", "The gap of a halide in r²SCAN+rVV10 is typically 25 to 35% too narrow, by our tests.", "With spin–orbit coupling a gap in r²SCAN+rVV10 is usually too narrow, so it needn't be nearer the real one than the gap without."], "caution": "Some of these results are doubtful; see the notes after them.", "structure": {"cell": {"a": 10.226}, "sites": [["Rb", "8c", 0.25, 0.25, 0.25], ["Mg", "6b", 0, 0.5, 0.5], ["Sn", "2a", 0, 0, 0], ["Cl", "12d", 0.25, 0, 0.5], ["Cl", "12e", 0.2654, 0, 0]], "relaxed_in": "r²SCAN+rVV10", "before_relaxation": {"source": "a calculated one from the Alexandria database", "space_group": "Im-3m", "cell": {"a": 10.415}, "sites": [["Rb", "8c", 0.25, 0.25, 0.25], ["Mg", "6b", 0, 0.5, 0.5], ["Sn", "2a", 0, 0, 0], ["Cl", "12d", 0.25, 0, 0.5], ["Cl", "12e", 0.2655, 0, 0]]}}, "values": {"formation_energy_eV_per_atom": -2.12, "energy_above_hull_meV_per_atom": 33, "cohesive_energy_eV_per_atom": 3.52, "band_gap_eV": 4.12, "density_g_per_cm3": 2.98, "volume_Å3_per_atom": 26.73, "magnetic_order": "none", "formation_energy_with_spin_orbit_eV_per_atom": -2.118, "band_gap_with_spin_orbit_eV": 3.93, "dimensions_of_bonding": 3, "is_polar": false, "nearest_neighbours_Å": {"Mg–Cl": 2.4, "Sn–Cl": 2.71, "Rb–Cl": 3.62}, "neighbours": {"Rb": "12 Cl at 3.62 Å [RbCl₁₂ cuboctahedron]", "Mg": "6 Cl (2 at 2.40 and 4 at 2.56 Å) [MgCl₆ octahedron]", "Sn": "6 Cl at 2.71 Å [SnCl₆ octahedron]", "Cl1": "2 Mg at 2.56 Å (180° apart) and 4 Rb at 3.62 Å", "Cl2": "1 Mg at 2.40 Å, 1 Sn at 2.71 Å and 4 Rb at 3.62 Å"}, "lowest_mixture_of_other_formulas": [{"formula": "RbMgCl3", "space_group": "P6_3/mmc", "share_of_atoms": 0.75, "formation_energy_eV_per_atom": -2.307, "structure_is_from": "the Materials Project"}, {"formula": "RbSnCl3", "space_group": "P2_1/c", "share_of_atoms": 0.25, "formation_energy_eV_per_atom": -1.691, "structure_is_by_analogy": true}], "energy_above_that_mixture_meV_per_atom": 33}, "notes_on_the_results": {"notes": ["Through its 6 Cl, Mg shares corners with 4 Mg (Mg–Cl–Mg 180°) and 2 Sn. Through its 6 Cl, Sn shares corners with 6 Mg. That count leaves out Rb.", "No moments survive from a start with parallel spins.", "Whether the band gap is direct is left open, since the calculated cell is nearly 4 copies of a smaller one, whose bands it folds together."], "on_the_method": {"known_error": "On compounds with a large volume per atom in our tests, it missed measured formation enthalpies by 0.06 eV per atom and volumes by 1.7% on average. Its competing phases and elements may have used any of our builds. Put on one zero, their energies agreed within 0.13 meV per atom in nine of ten, but about one magnetic run in fifty ended in another state."}}, "run_times": {"relaxation_and_ground_state": ["The learned potential PET-MAD, first guess at the structure, which DFT may not use (20 atoms): 12 s on 4 vCPUs (AMD EPYC).", "r²SCAN+rVV10 single point, 3 runs (20 atoms): from 16 s (3×3×3 k-mesh) to 23 s (3×3×3 k-mesh, spin-polarised) on 4 vCPUs (Intel Xeon), summing to 58 s.", "r²SCAN+rVV10 relaxation (20 atoms, 3×3×3 k-mesh, 5 steps): 11 s on 16 vCPUs (Intel Xeon).", "r²SCAN+rVV10 single point with band energies, 3 runs (20 atoms, 3×3×3 k-mesh): from 6 s (bands at 22 k-points) to 18 s (bands at 32 k-points) on 16 vCPUs, summing to 37 s.", "r²SCAN+rVV10+SOC single point with band energies, 2 runs (20 atoms, 3×3×3 k-mesh): 13 s (with a search for the band edges over many further k-points) and 14 s (bands at 8 k-points) on 16 vCPUs (Intel Xeon).", "Together these used 25 vCPU-minutes."]}}